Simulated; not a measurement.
{"material": "P4/nmm LaOBr(001) on P6₃/mmc Co(10-10)", "what": "A dielectric film's permittivity, and the inverse capacitance of its ideal interface, calculated in r²SCAN+rVV10", "check_against_measurements": "The interface capacitance from this method failed its check against measurements, so it is only an ideal, abrupt interface's and shouldn't be taken for a real device's. On six measured capacitors it did worse than guessing, being about 60 m²/F too low for two of amorphous Al₂O₃, for which sapphire stood in, and from 7 too low to 9 too high for the others. The permittivities were far better than guessing, but also missed the bars that were set beforehand: the static one through a few crystals with soft modes, and the electronic one narrowly.", "cell": {"method": "Both lattices are from r²SCAN+rVV10 in VASP, and the electrode is strained to fit the film. This is the pair's smallest fit, whose faces needn't be those that would grow. The learned potential PET-MAD, with D3's dispersion, relaxed 32 placings and chose the endings and how the two lie. The potential has no spin, so it held the electrode rigid, with stand-ins for any Fe or Co. r²SCAN+rVV10 in our DFT code then relaxed the stack to 0.01 eV/Å, within any symmetry that it nearly had, and with the electrode's last 3 Å held where that potential left it. In DFT the electrode started as a ferromagnet. It wasn't searched for unstable modes, and nothing tests whether the two would react.", "film": {"bulk_lattice_lengths_A": [4.143, 4.143, 7.401], "atoms": 90, "thickness_between_outer_atoms_A": 35.2, "plane_at_the_interface_before_relaxing": "3 Br"}, "electrode": {"bulk_lattice_lengths_A": [2.466, 2.466, 4.003], "atoms": 50, "thickness_between_outer_atoms_A": 9.0, "plane_at_the_interface_before_relaxing": "5 Co", "strain_in_the_plane": "+3.5% and +0.8%"}, "shortest_distance_across": "2.58 Å, from the electrode's Co to the film's Br"}, "definitions": "The permittivity is along the film's normal. For a film of thickness t, 1/C per area is t/(ε ε₀) plus this one interface's inverse capacitance, and a capacitor's other interface adds its own. t counts from where the film would begin if all its atoms had the density of its middle, and each Å by which that plane is moved into the film adds 11.29/ε m²/F. A negative value only means that the film acts thinner than t. The added oxide thickness is the same quantity in Å of SiO₂. The electrode's imperfect screening is included. A small part of that, the Fermi level's rise within its bands, was worked out from its levels outside the program. Here t counts from 1.48 Å above the electrode's highest atom. Our DFT code's own output counts t from the input's dielectric_boundary, midway between the two sides, and lacks that small part, so it prints another value.", "with_relaxed_ions": {"method": "r²SCAN+rVV10, on 6×2 k-points with 0.15 eV of Gaussian smearing. A charged sheet over the film draws in 3×10¹² electrons per cm², and the values come from a straight line through the potential's change in the film. The ions relax in its field, at 0 K, with the film free along its normal and in shear but clamped in its plane. Constant forces cancel those that the first relaxation left.", "program": "Our DFT code (PAW, 500 eV)", "known_error": "The permittivity was a median of 4% from measurements at room temperature, on 39 crystals, but four of the five measured above 30 came out 18 to 110% too high. The inverse capacitance failed its check, and in trials on about 40 stacks a thicker film, a tighter relaxation or an electrode's finer k-mesh moved it by up to 0.8 m²/F, but for one that then fell into another structure. Along one direction, this crystal's permittivity was 37% too high in a stack and 23% in the bulk.", "moment_of_the_cell_bohr_magnetons": 91.8, "errors_from_the_lines_bend_and_any_leak_alone": {"permittivity": 0.04, "inverse_capacitance_m2_per_F": 0.07}, "static_permittivity": 11.1, "inverse_interface_capacitance_m2_per_F": 0.5, "added_oxide_thickness_A": 0.2}, "with_frozen_ions": {"method": "r²SCAN+rVV10, on 6×2 k-points with 0.15 eV of Gaussian smearing. A charged sheet over the film draws in 3×10¹² electrons per cm², and the values come from a straight line through the potential's change in the film. The ions are frozen.", "program": "Our DFT code (PAW, 500 eV)", "known_error": "The permittivity was 5% too high on average, against 36 measured crystals. This inverse capacitance wasn't compared with measurements. A k-mesh twice as fine moved it by up to 0.3 m²/F on ten electrodes. VASP repeated it within 0.5 on five of the six stacks that had a value in both codes.", "warnings": ["Some of these results are doubtful; see the notes after them."], "moment_of_the_cell_bohr_magnetons": 91.8, "errors_from_the_lines_bend_and_any_leak_alone": {"permittivity": 0.002, "inverse_capacitance_m2_per_F": 0.03}, "electronic_permittivity": 4.27, "inverse_interface_capacitance_m2_per_F": -0.7, "added_oxide_thickness_A": -0.2, "notes_on_the_results": {"warnings": ["The gate stack's results may be far off because 0.6% of the carriers leaked into the film. Try fewer carriers or a smaller smearing width. If the film atoms closest to the channel are conducting, move dielectric_boundary past them."]}}, "bulk_crystal": {"method": "The dielectric response of the film's bulk crystal in r²SCAN+rVV10, along the film's normal, at 0 K and in a fixed cell", "program": "our DFT code", "known_error": "Against measurements, the electronic value was 5% too high on average (41 crystals). The static one was a median of 5% off (43), but up to 60% too high where a mode is soft, and over three times too high in rutile.", "pressure_at_this_lattice_GPa": 0.1, "static_permittivity": 11.1, "electronic_permittivity": 4.27}, "structure": {"about": "As relaxed above. The first 90 atoms are the film's.", "cell_in_the_plane_A": [[4.143, 0.0], [0.0, 12.43]], "symbols": "Br La O O La Br Br La O O La Br Br La O O La Br Br La O O La Br Br La O O La Br Br La O O La Br Br La O O La Br Br La O O La Br Br La O O La Br Br La O O La Br Br La O O La Br Br La O O La Br Br La O O La Br Br La O O La Br Br La O O La Br Co Co Co Co Co Co Co Co Co Co Co Co Co Co Co Co Co Co Co Co Co Co Co Co Co Co Co Co Co Co Co Co Co Co Co Co Co Co Co Co Co Co Co Co Co Co Co Co Co Co", "positions_A": "2.07 0.00 52.67; -0.01 2.07 51.09; -0.01 0.00 49.90; 2.07 2.07 49.90; 2.07 0.00 48.70; -0.01 2.07 47.21; 2.07 0.00 45.17; -0.01 2.07 43.67; -0.01 0.00 42.48; 2.07 2.07 42.48; 2.07 0.00 41.28; -0.01 2.07 39.79; 2.07 0.00 37.75; -0.01 2.07 36.26; -0.01 0.00 35.06; 2.07 2.07 35.06; 2.07 0.00 33.87; -0.01 2.07 32.37; 2.07 0.00 30.33; -0.01 2.07 28.84; -0.01 0.00 27.64; 2.07 2.07 27.64; 2.07 0.00 26.45; -0.01 2.08 24.96; 2.07 0.00 22.92; 4.14 2.08 21.43; -0.01 0.00 20.25; 2.07 2.08 20.24; 2.07 0.00 19.05; -0.01 2.06 17.59; 2.07 4.14 52.67; -0.01 6.21 51.09; -0.01 4.14 49.90; 2.07 6.21 49.90; 2.07 4.14 48.70; -0.01 6.21 47.21; 2.07 4.14 45.17; -0.01 6.21 43.67; -0.01 4.14 42.48; 2.07 6.21 42.48; 2.07 4.14 41.28; -0.01 6.21 39.79; 2.07 4.14 37.75; -0.01 6.21 36.26; -0.01 4.14 35.06; 2.07 6.21 35.06; 2.07 4.14 33.87; -0.01 6.21 32.37; 2.07 4.14 30.34; -0.01 6.21 28.84; -0.01 4.14 27.65; 2.07 6.21 27.65; 2.07 4.14 26.45; -0.01 6.21 24.96; 2.07 4.15 22.92; -0.01 6.21 21.41; -0.01 4.15 20.22; 2.07 6.21 20.21; 2.07 4.14 19.02; 4.14 6.21 17.51; 2.07 8.29 52.67; -0.01 10.36 51.09; -0.01 8.29 49.90; 2.07 10.36 49.90; 2.07 8.29 48.70; -0.01 10.36 47.21; 2.07 8.29 45.17; -0.01 10.36 43.67; -0.01 8.29 42.48; 2.07 10.36 42.48; 2.07 8.29 41.28; -0.01 10.36 39.79; 2.07 8.29 37.75; -0.01 10.36 36.26; -0.01 8.29 35.06; 2.07 10.36 35.06; 2.07 8.29 33.87; -0.01 10.36 32.37; 2.07 8.29 30.34; -0.01 10.36 28.84; -0.01 8.29 27.65; 2.07 10.36 27.64; 2.07 8.28 26.45; -0.01 10.35 24.96; 2.07 8.28 22.92; -0.01 10.35 21.43; -0.01 8.28 20.22; 2.07 10.35 20.24; 2.07 8.29 19.02; -0.01 10.37 17.59; 2.07 1.24 6.00; 4.14 12.43 6.70; 2.07 12.43 8.09; 4.14 11.19 8.78; 2.07 1.24 10.22; 4.14 12.43 10.88; 2.07 12.43 12.33; 4.14 11.16 12.98; 2.07 1.23 14.42; 4.14 12.43 14.95; 2.07 3.73 6.00; 4.14 2.48 6.70; 2.07 2.48 8.09; 4.14 1.24 8.78; 2.07 3.73 10.21; 4.14 2.49 10.88; 2.07 2.50 12.33; 4.14 1.26 12.98; 2.07 3.74 14.44; 4.14 2.48 15.04; 2.07 6.21 6.00; 4.14 4.97 6.70; 2.07 4.97 8.09; 4.14 3.73 8.78; 2.07 6.21 10.21; 4.14 4.97 10.88; 2.07 4.97 12.32; 4.14 3.73 13.01; 2.07 6.21 14.39; 4.14 4.98 15.02; 2.07 8.70 6.00; 4.14 7.46 6.70; 2.07 7.46 8.09; 4.14 6.21 8.78; 2.07 8.70 10.21; 4.14 7.46 10.88; 2.07 7.46 12.32; 4.14 6.21 13.00; 2.07 8.69 14.44; 4.14 7.45 15.02; 2.07 11.19 6.00; 4.14 9.94 6.70; 2.07 9.94 8.09; 4.14 8.70 8.78; 2.07 11.19 10.22; 4.14 9.94 10.88; 2.07 9.93 12.33; 4.14 8.69 13.01; 2.07 11.19 14.42; 4.14 9.94 15.04"}, "run_times": ["structure search with the learned potential PET-MAD and D3 (140 atoms): 172 s on 16 vCPUs (AMD EPYC).", "r²SCAN+rVV10 relaxation of the stack in our DFT code, with no result: 890 s on 16 vCPUs (AMD EPYC).", "r²SCAN+rVV10 relaxation of the stack in our DFT code (140 atoms): 919 s on 32 vCPUs (AMD EPYC).", "r²SCAN+rVV10 gating of the stack with frozen ions in our DFT code (140 atoms): 567 s on 60 vCPUs (AMD EPYC).", "r²SCAN+rVV10 gating of the stack with relaxed ions in our DFT code (140 atoms): 4,040 s on 60 vCPUs (Intel Xeon).", "r²SCAN+rVV10 dielectric response of the bulk crystal in our DFT code (6 atoms): 66 s on 16 vCPUs (Intel Xeon)."]}